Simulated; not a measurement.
{"formula": "K2Cr3S6", "space_group": "C2/m", "property": "relaxed structure and formation energy", "method": {"name": "r²SCAN", "program": "dft", "known_error": "On magnetic metals in our tests, it missed measured formation enthalpies by 0.08 eV per atom and volumes by 2% on average. Its competing phases and elements may have used any of our builds. Put on one zero, their energies agreed within 0.13 meV per atom in nine of ten, but about one magnetic run in fifty ended in another state."}, "notes": ["A learned potential took the relaxation's first steps, and DFT finished it. No distortion of lower symmetry was looked for, except any that an order of spins or orbitals brings, so the crystal may be unstable against one.", "The hull is built from a list of measured and predicted phases of these elements, in the same method. Most of those were relaxed by a learned potential and then loosely by DFT, which in a few left the potential's cell as it was.", "In our tests the cohesive energies of 22 transition metals missed by 0.4 eV per atom on average, and a compound carries its elements' errors in proportion.", "The states at the Fermi level are averaged over about 0.1 eV.", "A label such as Cr1 counts that element's sites, in the structure's order.", "The formation energy is relative to bcc K, antiferromagnetic bcc Cr and orthorhombic S₈.", "Our list of phases has no other structure of this formula, so none was compared.", "Without a U, r²SCAN can turn an insulating sulfide or selenide with moments into a metal, as r²SCAN did GaV₄S₈ in our tests, though most such metals had no gap in HSE06 either.", "r²SCAN can give a metal moments that are too large, or that the real one lacks, and can choose the wrong order."], "caution": "Some of these results are doubtful; see the notes after them.", "values": {"formation_energy_eV_per_atom": -1.16, "energy_above_hull_meV_per_atom": 18, "cohesive_energy_eV_per_atom": 3.88, "band_gap_eV": 0.0, "states_at_fermi_level_per_eV_per_atom": 0.43, "unenhanced_sommerfeld_coefficient_mJ_per_K2_per_mol_of_atoms": 1.01, "density_g_per_cm3": 2.99, "volume_Å3_per_atom": 21.52, "magnetic_order": "ferromagnetic", "kind_of_order_is_decided_in_this_method": false, "net_moment_μB_per_formula_unit": 8.0, "dimensions_of_bonding": 3, "is_polar": false, "nearest_neighbours_Å": {"Cr–S": 2.41, "K–S": 3.14}, "neighbours": {"K": "6 S at 3.14 Å", "Cr1": "6 S (4 at 2.41 and 2 at 2.42 Å) [CrS₆ octahedron, angles 87 to 93°]", "Cr2": "6 S (4 at 2.41 and 2 at 2.42 Å) [CrS₆ octahedron, angles 87 to 93°]", "S1": "3 Cr (2 at 2.41 and 1 at 2.42 Å) and 2 K at 3.14 Å", "S2": "3 Cr (2 at 2.41 and 1 at 2.42 Å) and 2 K at 3.14 Å"}, "shortest_distances_of_other_pairs_Å": {"Cr–Cr": 3.5, "K–K": 3.5}, "lowest_mixture_of_other_formulas": [{"formula": "KCr3S5", "space_group": "C2/m", "share_of_atoms": 0.614, "formation_energy_eV_per_atom": -1.182, "structure_is_from": "the Materials Project"}, {"formula": "KCrS2", "space_group": "R-3m", "share_of_atoms": 0.273, "formation_energy_eV_per_atom": -1.262, "structure_is_from": "the Materials Project"}, {"formula": "K2S3", "space_group": "Cmc2_1", "share_of_atoms": 0.114, "formation_energy_eV_per_atom": -0.955, "structure_is_from": "the Materials Project"}], "energy_above_that_mixture_meV_per_atom": 18}, "structure": {"cell": {"a": 6.071, "b": 10.514, "c": 7.685, "beta": 105.23}, "sites": [["K", "4g", 0, 0.1668, 0], ["Cr", "2c", 0, 0, 0.5], ["Cr", "4h", 0, 0.3335, 0.5], ["S", "4i", 0.276, 0, 0.3226], ["S", "8j", 0.2262, 0.1659, 0.6767]], "relaxed_in": "r²SCAN", "before_relaxation": {"source": "a calculated one, made by putting other elements into a structure from the Materials Project or the Crystallography Open Database and relaxing it with the learned potential PET-OMat", "space_group": "C2/m", "cell": {"a": 6.118, "b": 10.591, "c": 7.664, "beta": 105.47}, "sites": [["K", "4g", 0, 0.1664, 0], ["Cr", "2c", 0, 0, 0.5], ["Cr", "4h", 0, 0.3325, 0.5], ["S", "4i", 0.2776, 0, 0.3267], ["S", "8j", 0.2253, 0.1659, 0.6737]]}}, "notes_on_the_results": {"notes": ["Through its 6 S, each Cr shares edges with 6 Cr. That count leaves out K.", "The relaxed crystal is itself among the listed phases, one from Alexandria.", "The magnetic order is undecided, since the lowest states are too close to rank with confidence."]}, "run_times": {"relaxation_and_ground_state": ["The learned potential PET-OMat, first guess at the structure, which DFT may not use (11 atoms): 9 s on 4 vCPUs (AMD EPYC).", "r²SCAN single point, 15 runs: from 10 s (11 atoms, 45 k-points, spin-polarised) to 2.8 min (22 atoms, 192 k-points, spin-polarised) on 4 vCPUs, summing to 8.8 min.", "r²SCAN single point, 7 runs (spin-polarised): from 12 s (22 atoms, 96 k-points, light settings) to 27 s (22 atoms, 216 k-points) on 16 vCPUs, summing to 2.2 min.", "r²SCAN single point (22 atoms, 96 k-points, spin-polarised, light settings): 3 s on one H100 GPU.", "r²SCAN relaxation, 3 runs (spin-polarised): from 19 s (11 atoms, 180 k-points, 5 steps) to 61 s (22 atoms, 90 k-points, 6 steps) on 16 vCPUs (AMD EPYC), summing to 1.9 min.", "r²SCAN single point, 3 runs (spin-polarised): from 35 s (44 atoms, 48 k-points, light settings) to 4.8 min (44 atoms, 128 k-points) on 16 vCPUs, summing to 6.1 min.", "r²SCAN relaxation (44 atoms, 48 k-points, spin-polarised, 6 steps): 4.2 min on 16 vCPUs (Intel Xeon).", "r²SCAN single point with band energies (11 atoms, 8×8×8 k-mesh, bands at 275 k-points, spin-polarised): 37 s on 16 vCPUs (AMD EPYC).", "r²SCAN single point with band energies (11 atoms, 8×8×8 k-mesh, bands at 17 k-points, spin-polarised): 33 s on 4 vCPUs (AMD EPYC 9R45).", "Together these used 4.7 vCPU-hours and 3 s of an H100."]}}